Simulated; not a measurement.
{"title": "PF₃ breaking its P–F bond, on a free monolayer of MoS₂, with one top S in 16 missing", "sort": "an etchant's dissociation", "process": "chemical etching, by neutral molecules or atoms in a vacuum, with no ions, light or solvent", "equation": "the surface + PF₃(g) → F (on 2 Mo) + PF₂ (near the surface, with no covalent bond to it)", "notation": "A star marks an atom that is bound to the rest of the solid, a dot a dangling bond, and (g) one molecule or atom in the gas.", "surface": "a free monolayer of MoS₂, with one top S in 16 missing.", "molecules": ["PF₃, phosphorus trifluoride"], "series": [{"series": "A molecule breaks one of its bonds on a bare surface (the surface: a free monolayer of MoS₂, with one top S in 16 missing)", "what_changes": "the etchant", "here": "PF₃"}, {"series": "A molecule breaks one of its bonds on a bare surface (the etchant: PF₃)", "what_changes": "the surface and its site", "here": "a free monolayer of MoS₂, with one top S in 16 missing"}], "method": {"slab": "The sheet has the bulk crystal's lattice, and one atom is held so that it can't drift. For this record DFT relaxed all but the 1 held atoms of the slab's 47 (Mo₁₆S₃₁), in a periodic cell of 12.69 by 12.69 Å at 120° (1.40 nm²) that is 20 Å high. The cell's sides and the held atoms' places were set beforehand, with our DFT code, another plane-wave PAW code.", "dft": "Plane-wave PAW DFT in VASP 6.6.1, with a cutoff of 500 eV, a 2×2 mesh of k-points shifted from Γ by 0.5 and 0.5 of a step, Gaussian smearing of 0.01 eV and a dipole correction. Each gas is one molecule in a box, at the same cutoff. The PAW datasets are VASP's F_GW_new, Mo_sv_GW, P_h and S_h, whose projectors are applied in real space on slabs. Structures were converged on r²SCAN+rVV10's own forces, to 0.03 eV/Å unless a doubt says otherwise, by our optimiser, in which a learned potential only chooses the next point. Each energy is then a single point from a fresh start, with its total moment held at a whole number. Where a closed shell on a slab had orbitals that polarise easily, or a narrow gap, a start with opposed moments was tried too, and a triplet if that won, if the gap was narrow or, in r²SCAN+rVV10, if one atom had filled and empty levels close together. A molecule with a small gap was tried at other total moments. Other methods began from r²SCAN+rVV10's moments, and on a slab kept an open shell's total. The lowest state is given, and that search can miss a lower one. The values in HSE06-D3(BJ), rev-vdW-DF2 and RPBE are such single points on r²SCAN+rVV10's structures, and not those methods' own minima or saddles. RPBE has no dispersion term, so can put a state that dispersion binds, as it does a large adsorbed molecule, far too high. Short launches in RPBE start each run, seed its spins, and print the charges of r²SCAN+rVV10's orbitals, which they then hold still. Their energies and forces, of which VASP can warn, aren't used. HSE06's exact exchange is on VASP's coarser grid (PRECFOCK = Fast), which by an estimate puts about 1% of such cases off by 0.02 to 0.05 eV, or over 10% of a small value.", "search": "Paths were searched with the potential PET-MAD (PET-MAD-S 1.6, learned from r²SCAN without spin), with D3(BJ) added. From 8 choices of reacting atoms it relaxed 98 poses with the bonds half made, tried to climb from 17 of them to saddles, and drove the bonds from 10 other starts, and found 20 paths, repeats included. The choices were of these sorts: with only F drawn to Mo; with F drawn to Mo and P to S; with F drawn to Mo and P to Mo. 7 of the lowest paths were then tried in DFT. The record gives one that runs downhill from the gas if there is one, and otherwise the lowest, preferring those without side reactions. Each saddle has a negative curvature in DFT, and was followed down on both sides. A lower path, or another reaction altogether, may exist. Any barrier between the gas and the path's start wasn't searched for in DFT. Beside those counts, a second search from 40 new starts, with another learned potential, offered DFT two further paths. The lowest product was sought from poses of the whole gas, and then by 211 relaxations in another learned potential, with the fragments set down at random sites or as in like cases' products. DFT relaxed 4 of the forms that those searches gave. The times that are listed leave out those searches' runs on the potentials.", "zero_point_terms": "They are harmonic, from the vibrations of 9 atoms at and around the reacting bonds, with all the others held. DFT's are from central differences of 0.03 Å, which soften the turning of an X–H, so that a free H₂'s or HF's reads up to about 200i cm⁻¹. "}, "known_errors": ["This sort of step hasn't been checked against measurements. Where 17 saddles from the same search were set against experiments, mostly for small molecules on silicon and metals, r²SCAN+rVV10's energy from the gas was off by 0.38 eV on average (70% of their mean size), and too low in 16. These checks, and any counts of repeated searches, are from calculations in our DFT code, another code. The quickest 26 of 28 steps that were searched afresh in both codes had the same sort of outcome, though in one a search found only a part of the path. Their r²SCAN+rVV10 barriers and other energies differed by a mean 0.018 eV (under 2%), and by at most 0.05 eV but for two reaction energies (0.13 and 0.28 eV), whose searches probably found different products. The other 2 weren't compared.", "In a random 44 steps with a whole barrier, a harder search from another seed moved that by a mean 0.04 eV (3%), and lowered no highest saddle by over 0.05 eV, but in two it found only a barrier 0.3 or 0.5 eV (5 or 48%) higher. Of eight with a partial or stray path, it lowered one by 1.05 eV (75% of those barriers' mean). Of 11 with no barrier, it gave a saddle in one. ", "Energies are electronic ones, extrapolated to no smearing, with no zero-point, thermal or entropy terms and no spin–orbit coupling. They hold for this slab and coverage, and the slab's size wasn't varied for this case.", "The usual search tries only some starts, at nearby pairs of sites, so for a dissociation it can miss a much easier route, such as an attack from another side or by a farther atom."], "reacting_bonds": {"mechanism_searched": "One P–F bond parts. The halves were drawn towards open atoms of the surface, but are free to end anywhere, or to part further.", "site_and_mechanism": "with only F drawn to Mo", "bonds_to_break": ["F49–P48"], "pairs_that_the_search_drew_together": ["Mo20–F49"]}, "outcome": "One saddle was found on the path.", "values": [{"quantity": "barrier", "definition": "The energy of the saddle less that of the path's start.", "eV": {"r²SCAN+rVV10": 1.46, "HSE06-D3(BJ)": 1.68, "rev-vdW-DF2": 1.33, "RPBE": 1.97}, "agreement": "The slab's 3 methods with dispersion span 0.35 eV, or 24% of r²SCAN+rVV10's value.", "zero_point_term_to_add_eV": {"r²SCAN+rVV10": -0.04}}, {"quantity": "saddle's energy from the gas", "definition": "The energy of the saddle less that of the reactants apart. It's negative where the saddle lies below the gas's level.", "eV": {"r²SCAN+rVV10": 1.21, "HSE06-D3(BJ)": 1.36, "rev-vdW-DF2": 1.1, "RPBE": 2.09}, "agreement": "The slab's 3 methods with dispersion agree on the sign, and span 0.26 eV, or 21% of r²SCAN+rVV10's value. RPBE, without dispersion, has the same sign as r²SCAN+rVV10.", "zero_point_term_to_add_eV": {"r²SCAN+rVV10": -0.03}}, {"quantity": "reverse barrier", "definition": "The energy of the saddle less that of the path's end.", "eV": {"r²SCAN+rVV10": 0.3, "HSE06-D3(BJ)": 0.45, "rev-vdW-DF2": 0.02, "RPBE": 0.26}, "agreement": "The slab's 3 methods with dispersion span 0.43 eV, or 143% of r²SCAN+rVV10's value.", "zero_point_term_to_add_eV": {"r²SCAN+rVV10": 0.0}}, {"quantity": "largest rise", "definition": "Each method's own largest rise from one state to a later one, between the reactants and the products, among the states that it calculated. In r²SCAN+rVV10 it's from the path's start to the saddle.", "eV": {"r²SCAN+rVV10": 1.46, "HSE06-D3(BJ)": 1.68, "rev-vdW-DF2": 1.33, "RPBE": 2.09}, "agreement": "The slab's 3 methods with dispersion span 0.35 eV, or 24% of r²SCAN+rVV10's value.", "zero_point_term_to_add_eV": {"r²SCAN+rVV10": -0.04}}, {"quantity": "adsorption energy", "definition": "The energy of the path's start less that of the reactants apart. It's negative where the gas binds, before it reacts. Only places near the reacting sites were searched.", "eV": {"r²SCAN+rVV10": -0.25, "HSE06-D3(BJ)": -0.33, "rev-vdW-DF2": -0.23, "RPBE": 0.12}, "agreement": "The slab's 3 methods with dispersion agree on the sign, and span 0.10 eV, or 40% of r²SCAN+rVV10's value. RPBE, without dispersion, has the opposite sign to r²SCAN+rVV10.", "zero_point_term_to_add_eV": {"r²SCAN+rVV10": 0.01}}, {"quantity": "reaction energy", "definition": "The energy of the path's end less that of the reactants apart. It's negative where the step releases energy. The product is the minimum in which this path ends, and may not be the lowest.", "eV": {"r²SCAN+rVV10": 0.91, "HSE06-D3(BJ)": 0.91, "rev-vdW-DF2": 1.09, "RPBE": 1.82}, "agreement": "The slab's 3 methods with dispersion agree on the sign, and span 0.18 eV, or 20% of r²SCAN+rVV10's value. RPBE, without dispersion, has the same sign as r²SCAN+rVV10.", "zero_point_term_to_add_eV": {"r²SCAN+rVV10": -0.03}}], "rate_constants": {"about": "log₁₀ of rates in s⁻¹ over one saddle at one site, by harmonic transition-state theory. Each takes its method's energies, and r²SCAN+rVV10's quantum vibrations of the atoms that the zero-point terms cover, with those under 50 cm⁻¹ raised to that. The spread is that of the methods with dispersion. It isn't the whole error, since tunnelling, other paths, anharmonic motion and the other atoms' entropy are left out. None is given where a barrier is too low for the theory, or from a molecule that the method binds by under 3kT. They haven't been checked against measurements, and aren't rates of growth or etching.", "tables": [{"of": "From the gas over the saddle. It's for a free site and an ideal gas at 1 Torr, and holds while adsorbed molecules mostly desorb again. None is given where they would mostly fill the site.", "rates": [{"celsius": 25, "log10_per_second": {"r²SCAN+rVV10": -18.7, "HSE06-D3(BJ)": -21.2, "rev-vdW-DF2": -16.9, "RPBE": -33.6}, "spread_in_decades": 4.3}, {"celsius": 250, "log10_per_second": {"r²SCAN+rVV10": -9.7, "HSE06-D3(BJ)": -11.1, "rev-vdW-DF2": -8.6, "RPBE": -18.1}, "spread_in_decades": 2.5}, {"celsius": 600, "log10_per_second": {"r²SCAN+rVV10": -4.6, "HSE06-D3(BJ)": -5.4, "rev-vdW-DF2": -4.0, "RPBE": -9.7}, "spread_in_decades": 1.4}]}, {"of": "From the path's start over the saddle. The molecule can desorb instead, so this doesn't rank gases by how readily they react.", "rates": [{"celsius": 25, "log10_per_second": {"r²SCAN+rVV10": -12.1, "HSE06-D3(BJ)": -15.8, "rev-vdW-DF2": -9.8, "RPBE": null}, "spread_in_decades": 6.0}, {"celsius": 250, "log10_per_second": {"r²SCAN+rVV10": -1.6, "HSE06-D3(BJ)": -3.8, "rev-vdW-DF2": -0.4, "RPBE": null}, "spread_in_decades": 3.4}, {"celsius": 600, "log10_per_second": {"r²SCAN+rVV10": 3.9, "HSE06-D3(BJ)": 2.7, "rev-vdW-DF2": null, "RPBE": null}}]}, {"of": "Backwards from the path's end over the saddle.", "rates": [{"celsius": 25, "log10_per_second": {"r²SCAN+rVV10": 6.9, "HSE06-D3(BJ)": 4.4, "rev-vdW-DF2": null, "RPBE": 7.5}}, {"celsius": 250, "log10_per_second": {"r²SCAN+rVV10": 9.0, "HSE06-D3(BJ)": 7.6, "rev-vdW-DF2": null, "RPBE": 9.4}}, {"celsius": 600, "log10_per_second": {"r²SCAN+rVV10": 10.2, "HSE06-D3(BJ)": 9.4, "rev-vdW-DF2": null, "RPBE": 10.4}}]}]}, "notes": ["A separate search over sites and conformers found no product of this equation alone that lies more than 0.05 eV below this path's.", "In rev-vdW-DF2 the atoms' moments differ much from r²SCAN+rVV10's in the saddle.", "In RPBE the atoms' moments differ much from r²SCAN+rVV10's in the saddle."], "states": {"about": "All of these are r²SCAN+rVV10's, unless a key names another method. An atom's number is its place in the cell, and a bonded neighbour is any atom within about 1.3 times the sum of the covalent radii, which at a saddle can be a mere contact. Energies count from the surface before the step, with any arriving gas far away. An imaginary wavenumber is from DFT's curvature along a direction that the optimiser's model gave, so its size is roughly a lower limit. An atom's moment is that within its Voronoi cell. A slab's gap and edges are those of the whole thin slab at its k-points, surface states and underside included, so they aren't the material's own. Those points omit Γ, so they can overstate even the slab's gap, and serve only to compare states. Where a molecule has no bound empty level, its LUMO is a state of its box. The dipole is the whole cell's, and is positive where its positive end is on top. Bader's charges are from VASP's smooth valence density, in basins that critic2 found, and in tests lay up to 0.23 e from those of our DFT code (about 6% of Si's, and 10% of H's). ", "in_order": [{"state": "the surface before the step", "is": "a minimum", "bonded_neighbours_Å": {"Mo20": "S16 2.37, S4 2.39, S1 2.39, S33 2.39, S36 2.39"}, "bader_charges_e": {"Mo20": 1.14}, "gap_eV": {"r²SCAN+rVV10": 1.22, "HSE06-D3(BJ)": 1.68}, "band_edges_from_the_vacuum_eV": {"r²SCAN+rVV10": {"highest_filled": -6.07, "lowest_empty": -4.85}, "HSE06-D3(BJ)": {"highest_filled": -6.28, "lowest_empty": -4.6}}, "dipole_e_Å": 0.0}, {"state": "the arriving gas", "is": "a molecule of PF₃", "lengths_Å": {"F49–P48": 1.57}, "bonded_neighbours_Å": {"P48": "F49 1.57, F50 1.57, F51 1.57", "F49": "P48 1.57"}, "bader_charges_e": {"P48": 2.4, "F49": -0.8}, "homo_lumo_gap_eV": {"r²SCAN+rVV10": 7.1, "HSE06-D3(BJ)": 8.04}}, {"state": "the path's start", "is": "a minimum", "energy_eV": -0.25, "lengths_Å": {"F49–P48": 1.58, "Mo20–F49": 4.18}, "bonded_neighbours_Å": {"Mo20": "S16 2.37, S4 2.39, S1 2.39, S33 2.39, S36 2.39", "P48": "F50 1.57, F51 1.57, F49 1.58", "F49": "P48 1.58"}, "bader_charges_e": {"Mo20": 1.14, "P48": 2.39, "F49": -0.82, "sum over the atoms from the gas": -0.02}, "gap_eV": {"r²SCAN+rVV10": 1.21, "HSE06-D3(BJ)": 1.67}, "dipole_e_Å": -0.07}, {"state": "the saddle", "is": "a saddle", "energy_eV": 1.21, "lengths_Å": {"F49–P48": 2.16, "Mo20–F49": 2.75}, "imaginary_wavenumber_per_cm": 364, "bonded_neighbours_Å": {"Mo20": "S16 2.35, S1 2.37, S4 2.37, S33 2.40, S36 2.40", "P48": "F51 1.57, F50 1.57, F49 2.16", "F49": "P48 2.16, Mo31 2.32, Mo32 2.32"}, "bader_charges_e": {"Mo20": 1.23, "P48": 1.95, "F49": -0.74, "sum over the atoms from the gas": -0.38}, "moments_muB": {"cell": 0.0, "Mo20": 0.49, "P48": -0.27}, "gap_eV": {"r²SCAN+rVV10": 0.67, "HSE06-D3(BJ)": 1.08}, "dipole_e_Å": 0.22, "other_bonds_since_the_reactants": "Mo31–F49 and Mo32–F49 formed"}, {"state": "the path's end", "is": "a minimum", "energy_eV": 0.91, "lengths_Å": {"F49–P48": 3.06, "Mo20–F49": 2.62}, "bonded_neighbours_Å": {"Mo20": "S4 2.37, S16 2.37, S1 2.37, S33 2.40, S36 2.40", "P48": "F51 1.58, F50 1.58", "F49": "Mo32 2.15, Mo31 2.15"}, "bader_charges_e": {"Mo20": 1.27, "P48": 1.63, "F49": -0.72, "sum over the atoms from the gas": -0.69}, "moments_muB": {"cell": 0.0, "Mo20": 0.75, "P48": -0.73}, "gap_eV": {"r²SCAN+rVV10": 0.81, "HSE06-D3(BJ)": 1.48}, "dipole_e_Å": 0.05, "other_bonds_since_the_reactants": "Mo31–F49 and Mo32–F49 formed"}]}, "structures": {"about": "Positions in Å of the reacting groups and the atoms that hold them, with the vacuum along +z. The minima and saddles are r²SCAN+rVV10's. The slab is periodic in its plane, so two bonded atoms may be printed a cell apart.", "the path's start": "S1 -4.76 11.91 6.05; S4 -3.20 9.19 6.06; S16 -6.36 9.17 6.00; Mo20 -4.82 10.06 7.57; Mo31 -6.36 7.40 7.57; Mo32 -7.90 10.06 7.57; S33 -4.82 11.84 9.16; S36 -3.28 9.17 9.17; P48 -7.48 8.23 12.22; F49 -6.61 9.10 11.23; F50 -7.30 9.14 13.49; F51 -6.36 7.17 12.56", "the saddle": "S1 -4.76 11.91 6.05; S4 -3.16 9.13 6.05; S16 -6.36 9.13 6.12; Mo20 -4.74 10.06 7.55; Mo31 -6.35 7.34 7.69; Mo32 -7.91 10.03 7.69; S33 -4.79 11.82 9.18; S36 -3.25 9.14 9.18; P48 -7.09 8.71 11.37; F49 -6.58 9.00 9.29; F50 -6.80 10.23 11.63; F51 -5.64 8.17 11.63", "the path's end": "S1 -4.76 11.91 6.05; S4 -3.14 9.10 6.06; S16 -6.35 9.11 6.12; Mo20 -4.71 10.06 7.54; Mo31 -6.38 7.29 7.69; Mo32 -7.94 10.00 7.69; S33 -4.79 11.80 9.19; S36 -3.24 9.13 9.19; P48 -7.29 8.58 11.96; F49 -6.59 8.98 9.00; F50 -7.01 10.14 11.85; F51 -5.80 8.07 11.85"}, "run_times": ["search for the step's paths with the learned potential PET-MAD and D3(BJ) (51 atoms): 1,425 s on 16 vCPUs (AMD EPYC).", "starts for a second search with the learned potential PET-MAD and D3(BJ) (51 atoms): 134 s on 8 vCPUs (AMD EPYC).", "searches for saddles and their ends with a learned potential, and not DFT (51 atoms): 38 s on one shared H100.", "single points on a second search's paths with the learned potential PET-MAD and D3(BJ) (51 atoms): 55 s on 4 vCPUs (AMD EPYC).", "r²SCAN+rVV10 relaxation in VASP, with the learned potential PET-MAD choosing the steps, 7 runs (47 to 51 atoms): 825 to 5,550 s each on 32 vCPUs (AMD EPYC, Intel Xeon).", "r²SCAN+rVV10 single point in VASP, after a rough start in RPBE, 13 runs (47 to 51 atoms): 1,341 to 6,675 s each on 32 vCPUs (AMD EPYC, Intel Xeon).", "r²SCAN+rVV10 relaxation of a molecule in VASP, with the learned potential PET-MAD choosing the steps (4 atoms): 199 s on 8 vCPUs (Intel Xeon).", "r²SCAN+rVV10 single point of a molecule in VASP, after a rough start in RPBE (4 atoms): 167 s on 8 vCPUs (AMD EPYC).", "r²SCAN+rVV10 search for saddles and their ends in VASP, with the learned potential PET-MAD choosing the steps, 2 runs (51 atoms): 50,919 to 52,956 s each on 32 vCPUs (AMD EPYC).", "rev-vdW-DF2 single point of a molecule in VASP, after a rough start in RPBE (4 atoms): 34 s on 8 vCPUs (AMD EPYC).", "RPBE single point of a molecule in VASP, after a rough start in RPBE (4 atoms): 20 s on 8 vCPUs (AMD EPYC).", "HSE06-D3(BJ) single point of a molecule in VASP, after a rough start in RPBE (4 atoms): 28 s on 8 vCPUs (AMD EPYC).", "rev-vdW-DF2 single point in VASP, after a rough start in RPBE, 2 runs (47 to 51 atoms): 839 to 1,110 s each on 16 vCPUs (AMD EPYC).", "RPBE single point in VASP, after a rough start in RPBE, 2 runs (47 to 51 atoms): 696 to 866 s each on 16 vCPUs (AMD EPYC).", "HSE06-D3(BJ) single point in VASP, after a rough start in RPBE, 4 runs (47 to 51 atoms): 4,076 to 7,094 s each on 32 vCPUs (AMD EPYC, Intel Xeon).", "rev-vdW-DF2 single point in VASP, after a rough start in RPBE, 2 runs (51 atoms): 625 to 2,593 s each on 32 vCPUs (AMD EPYC).", "RPBE single point in VASP, after a rough start in RPBE, 2 runs (51 atoms): 429 to 1,137 s each on 32 vCPUs (Intel Xeon).", "r²SCAN+rVV10 force constants by finite differences in VASP, 4 runs (47 to 51 atoms): 2,500 to 25,083 s each on 32 vCPUs (AMD EPYC, Intel Xeon).", "r²SCAN+rVV10 force constants by finite differences in VASP (4 atoms): 601 s on 8 vCPUs (AMD EPYC)."]}